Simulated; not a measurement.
{"formula": "NbPd6Zn", "space_group": "P4/mmm", "property": "plasma frequency and Fermi velocity", "method": {"name": "r²SCAN", "program": "The DFT code and BoltzTraP2 26.3.1", "known_error": "In our tests on 28 metals, its plasma frequencies missed the measured ones by 13% in the median and were mostly too high, most of all in the magnets Fe and FeSn, at 1.7 and 2.6 times the measured."}, "notes": ["BoltzTraP2 interpolated the bands from 405 irreducible k-points. The sums over the Fermi surface are at 300 K, without spin–orbit coupling. The plasma frequency is Drude's, unscreened. All electrons are taken to have one mean free path λ, which isn't calculated. Correlations that make electrons heavier are left out."], "values": {"plasma_frequency_eV": 3.28, "rms_fermi_velocity_1e5_m_per_s": 4.0, "resistivity_times_mean_free_path_1e-16_ohm_m2": 21.1, "lowest_plasma_frequency_eV": 2.38, "highest_plasma_frequency_eV": 3.64, "resistivity_times_mean_free_path_along_best_axis_1e-16_ohm_m2": 18.4, "resistivity_times_mean_free_path_along_worst_axis_1e-16_ohm_m2": 29.7}, "structure": {"cell": {"a": 3.926, "c": 7.736}, "sites": [["Nb", "1a", 0, 0, 0], ["Pd", "1c", 0.5, 0.5, 0], ["Pd", "1d", 0.5, 0.5, 0.5], ["Pd", "4i", 0, 0.5, 0.2479], ["Zn", "1b", 0, 0, 0.5]], "relaxed_in": "r²SCAN", "starting_structure": "a calculated one from the Alexandria database"}, "ground_state": {"method": "r²SCAN", "program": "dft", "energy_above_hull_meV_per_atom": 0, "magnetic_order": "none"}, "notes_on_the_results": {"notes": ["The plasma frequency is 3.64 eV in the ab plane and 2.38 along c, with a root mean square of 3.28. On their own k-mesh, these sums have 0.38 states per eV and atom at the Fermi level.", "The resistivity times λ is 18.4 × 10⁻¹⁶ Ω m² in the ab plane and 29.7 along c, with a harmonic mean of 21.1."]}, "run_times": {"this_property": ["r²SCAN single point with band energies, 2 runs (8 atoms, 384 k-points): 14 s (bands at 72 k-points) and 16 s (bands at 168 k-points) on 4 vCPUs (AMD EPYC).", "r²SCAN single point with band energies, 3 runs (8 atoms, 384 k-points): from 11 s (bands at 320 k-points) to 13 s (bands at 405 k-points) on 16 vCPUs (AMD EPYC), summing to 36 s.", "BoltzTraP2, band interpolation and Boltzmann transport, 3 runs (8 atoms, 7 bands): from 4 s (72 irreducible k-points) to 6 s (405 irreducible k-points) on 4 vCPUs (Intel Xeon), summing to 15 s.", "Together these used 13 vCPU-minutes."]}}